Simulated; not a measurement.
{"formula": "CaYON", "space_group": "P4/mmm", "property": "elastic stiffness", "method": {"name": "r²SCAN, from the stresses under strains of about 1% with the atoms relaxed, at 0 K", "program": "dft", "known_error": "In our tests of r²SCAN on semiconductors and insulators without moments, the bulk modulus was typically 6% from the measured one (167 crystals), and the shear modulus 4%, mostly too high (57)."}, "notes": ["The constants are the independent ones, in Voigt's notation, with x along a and y in the plane of a and b.", "The first three moduli are a polycrystal's, as Hill's means of Reuss's and Voigt's bounds, and they give the sound speeds and the Debye temperature. The hydrostatic bulk modulus is a single crystal's, in the limit of zero pressure. The minimum conductivity is Cahill's estimate of what vibrations alone would carry in the same solid fully disordered, at high temperature, and isn't the crystal's.", "An elastically stable crystal can still have unstable vibrations.", "The remaining notes are on the crystal's structure and ground state.", "The gap in r²SCAN is typically 20 to 30% too narrow, by our tests."], "values": {"bulk_modulus_GPa": 143, "shear_modulus_GPa": 106, "young_modulus_GPa": 254, "poisson_ratio": 0.2, "elastically_stable": true, "elastic_constants_GPa": {"C11": 295, "C12": 75.5, "C13": 69.3, "C33": 270, "C44": 103, "C66": 108}, "density_g_per_cm3": 4.63, "hydrostatic_bulk_modulus_GPa": 143, "bulk_modulus_bounds_GPa": [143, 143], "shear_modulus_bounds_GPa": [106, 106], "universal_anisotropy_index": 0.01, "bulk_over_shear_modulus": 1.35, "young_moduli_along_x_y_z_GPa": [265, 265, 244], "linear_compressibilities_along_x_y_z_per_TPa": [2.22, 2.22, 2.57], "longitudinal_sound_speed_km_per_s": 7.83, "transverse_sound_speed_km_per_s": 4.78, "mean_sound_speed_km_per_s": 5.28, "debye_temperature_K": 648, "minimum_lattice_thermal_conductivity_W_per_m_K": 1.6}, "structure": {"cell": {"a": 3.424, "c": 4.867}, "sites": [["Ca", "1a", 0, 0, 0], ["Y", "1d", 0.5, 0.5, 0.5], ["O", "1c", 0.5, 0.5, 0], ["N", "1b", 0, 0, 0.5]], "relaxed_in": "r²SCAN", "starting_structure": "a calculated one from the Open Quantum Materials Database"}, "ground_state": {"method": "r²SCAN", "program": "dft", "energy_above_hull_meV_per_atom": 51, "magnetic_order": "none"}, "run_times": {"this_property": ["r²SCAN relaxation in a fixed cell for the elastic constants, 4 runs (4 atoms, 294 k-points, 1 step): 6 to 7 s each on 4 vCPUs (AMD EPYC), summing to 26 s."]}}